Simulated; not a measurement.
{"formula": "C13H18O6", "space_group": "C2", "property": "orbital make-up of the electronic states", "method": {"name": "r²SCAN+rVV10, with Löwdin's projections of the states", "program": "our DFT code", "known_error": "In our tests on 61 crystals, our DFT code and VASP agreed within 0.05 eV on a centre and 1 point on a share nine times in ten, but another choice of orbitals often changes a share by 10 to 60% of itself, and typically moves a centre by 0.1 eV, or by 0.3 for an early metal's d and 0.7 for a metal's p."}, "notes": ["Our DFT code projects the states on free atoms' orbitals, made orthogonal by Löwdin's method, and our own script averages over energy, so counts and shares are approximate.", "A shell's centre is the mean energy of the middle 80% of its filled states, over all its element's atoms, and its marks are the means around their 10% and 90% points. Its count includes its share of the bonds, so a formally empty shell has one too.", "What a shell has below the lowest energy that is counted, as in the 2s bands of N, O and F, is left out, so its count can be short.", "Energies are from the valence-band top, and states are counted down to −12 eV. A shell may have gaps between its marks, so its centre is a mean and needn't be a level. Weight in a distant band can pull a mark far out, and the centre too.", "The shares of the highest filled and the lowest empty state are means over any states that are degenerate with them. Those within 0.3 eV can differ, since a flatter band nearby can outweigh that state.", "The rest of the states lies in shells that aren't named, such as most elements' outer s, or in no orbital, as between the atoms.", "The remaining notes are on the crystal's structure and ground state.", "In a crystal of molecules, the gap in r²SCAN+rVV10 was typically 35 to 45% narrower than by G₀W₀ in our tests."], "structure": {"cell": {"a": 14.413, "b": 12.285, "c": 7.146, "beta": 96.01}, "sites": [["C", "4c", -0.003, 0, 0.2447], ["C", "4c", 0.0182, 0.803, 0.2675], ["C", "4c", 0.0244, 0.4258, 0.7426], ["C", "4c", 0.0534, 0.9142, 0.2886], ["C", "4c", 0.1094, 0.6878, 0.8135], ["C", "4c", 0.1216, 0.1264, 0.2948], ["C", "4c", 0.1396, 0.2196, 0.015], ["C", "4c", 0.1533, 0.9283, 0.3707], ["C", "4c", 0.1695, 0.0453, 0.4273], ["C", "4c", 0.1801, 0.3923, 0.6903], ["C", "4c", 0.2199, 0.0828, 0.5815], ["C", "4c", 0.2199, 0.8907, 0.2272], ["C", "4c", 0.2293, 0.5202, 0.2617], ["H", "4c", 0.0137, 0.4351, 0.1352], ["H", "4c", 0.0073, 0.493, 0.6461], ["H", "4c", 0.0072, 0.3489, 0.6719], ["H", "4c", 0.0759, 0.9906, 0.8072], ["H", "4c", 0.0651, 0.2372, 0.9951], ["H", "4c", 0.0721, 0.638, 0.9074], ["H", "4c", 0.1041, 0.6515, 0.6734], ["H", "4c", 0.1256, 0.2085, 0.3532], ["H", "4c", 0.1768, 0.2886, 0.0845], ["H", "4c", 0.1543, 0.5351, 0.2584], ["H", "4c", 0.1658, 0.8755, 0.494], ["H", "4c", 0.1634, 0.2056, 0.8774], ["H", "4c", 0.182, 0.6958, 0.869], ["H", "4c", 0.2023, 0.8061, 0.1902], ["H", "4c", 0.2104, 0.9393, 0.0995], ["H", "4c", 0.225, 0.171, 0.5943], ["H", "4c", 0.2415, 0.4329, 0.2732], ["H", "4c", 0.251, 0.0489, 0.8737], ["O", "4c", 0.0218, 0.1049, 0.2617], ["O", "4c", 0.0654, 0.7225, 0.3105], ["O", "4c", 0.0723, 0.7963, 0.8028], ["O", "4c", 0.1222, 0.4295, 0.8113], ["O", "4c", 0.1529, 0.3608, 0.5332], ["O", "4c", 0.1581, 0.1225, 0.121]], "relaxed_in": "r²SCAN+rVV10", "starting_structure": "a measured one from the Crystallography Open Database"}, "values": {"filled_shells": {"C 2p": {"electrons_per_atom": 2.7, "centre_eV": -5.3, "lower_mark_eV": -9.0, "upper_mark_eV": -1.7}, "H 1s": {"electrons_per_atom": 0.7, "centre_eV": -5.26, "lower_mark_eV": -9.4, "upper_mark_eV": -2.4}, "O 2p": {"electrons_per_atom": 4.3, "centre_eV": -4.12, "lower_mark_eV": -8.0, "upper_mark_eV": -1.2}}, "shares_within_0.3_eV_of_the_valence_band_top_percent": {"C 2p": 64, "O 2p": 31, "H 1s": 3, "the rest": 2}, "shares_within_0.3_eV_of_the_conduction_band_bottom_percent": {"C 2p": 67, "O 2p": 27, "H 1s": 2, "the rest": 4}, "shares_of_the_highest_filled_state_percent": {"C 2p": 65, "O 2p": 31, "H 1s": 3, "the rest": 2}, "shares_of_the_lowest_empty_state_percent": {"C 2p": 65, "O 2p": 28, "H 1s": 2, "the rest": 4}}, "ground_state": {"method": "r²SCAN+rVV10", "program": "our DFT code", "energy_above_hull_meV_per_atom": 223, "magnetic_order": "none"}, "notes_on_the_results": {"notes": ["The remaining notes are on the crystal's structure and ground state.", "Its volume ends 6% smaller than in the measured structure from which it began. The calculation leaves out thermal and zero-point expansion."]}, "run_times": {"this_property": ["Our DFT code, r²SCAN+rVV10 single point with density of states (74 atoms, 36 k-points, 288-point k-mesh for the density of states): 2.1 min on 16 vCPUs (AMD EPYC)."]}}